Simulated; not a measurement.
{"formula": "CuFe2O2(PO4)2", "space_group": "P2_1/c", "property": "magnetic moments under pressure", "method": {"name": "r²SCAN+U (U = 2.5 eV on Fe), from cells of slightly less and more volume with the shape and atoms relaxed, at 0 K", "program": "dft", "known_error": "In our tests of r²SCAN on three strongly magnetic metals, the net moment's fall with pressure was within 12% of the measured one in two of them, but three times too small in YFe₂, and in 29 crystals whose d ln m/d ln V was 1 or more, another meta-GGA found no magnetic order in half, and typically differed by a factor of two in the rest."}, "notes": ["The remaining notes are on the crystal's structure and ground state.", "r²SCAN binds monovalent Cu in oxides too weakly against divalent Cu and the metal, by about 0.1 eV for each Cu atom in our test against measurement. So it makes Cu₂O unstable against CuO and Cu, though the real one is stable.", "r²SCAN+U can choose the wrong magnetic order, or give one to a crystal that really has none."], "caution": "Some of these results are doubtful; see the notes after them.", "values": {"log_moment_slope_with_log_volume": 0.13, "hydrostatic_bulk_modulus_GPa": 86.3}, "structure": {"cell": {"a": 6.836, "b": 8.026, "c": 6.972, "beta": 117.89}, "sites": [["Cu", "2a", 0, 0, 0], ["Fe", "4e", 0.2531, 0.2243, 0.4762], ["P", "4e", 0.2596, 0.5953, 0.2543], ["O", "4e", 0.073, 0.7143, 0.1187], ["O", "4e", 0.1547, 0.0341, 0.8503], ["O", "4e", 0.2181, 0.142, 0.2036], ["O", "4e", 0.334, 0.014, 0.6218], ["O", "4e", 0.4488, 0.6922, 0.4308]], "relaxed_in": "r²SCAN+U (U = 2.5 eV on Fe)", "starting_structure": "a calculated one from the Materials Project"}, "ground_state": {"method": "r²SCAN+U", "program": "dft", "energy_above_hull_meV_per_atom": 109, "magnetic_order": "antiferromagnetic"}, "notes_on_the_results": {"notes": ["With 2% less and more volume (steps of 0.02 in ln V), and the shape and atoms relaxed, in the same magnetic order, the pressure changes by +1.79 and −1.67 GPa, which is a bulk modulus of 86.3 GPa. Each 1% of volume changes a by 0.46%, b by 0.23% and c by 0.41%, and the angles too.", "The integral of the spin density's size, which is 0.62 μB per atom, changes by −0.23% when squeezed and by +0.27% when stretched, so d ln m/d ln V is 0.13.", "Its elastic constants didn't settle whether the structure is mechanically stable, and these results are for it with its symmetry kept.", "The remaining notes are on the crystal's structure and ground state.", "The ground state's Fermi level lies about 0.5 eV below a gap of about 0.4 eV, with 4 holes between them for every 60 atoms.", "The crystal comes out as a metal with its U, which suits insulators: a U favours moments, and an order of charges or orbitals that would open a gap can be missed."]}, "run_times": {"this_property": ["r²SCAN+U relaxation in a fixed cell, 7 runs (60 atoms, 126 k-points, spin-polarised): from 3.0 min (4 steps) to 5.6 min (6 steps) on 16 vCPUs (AMD EPYC), summing to 27 min."]}}